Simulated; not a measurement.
{"formula": "Ba7Pd4Au", "space_group": "Cm", "property": "Mössbauer parameters", "of": {"nucleus": "197Au"}, "method": {"name": "r²SCAN", "program": "dft", "known_error": "Those of linear gold(I) were 11 to 38% too small, and those of square-planar gold(III) up to 1.9 mm/s off, most of all where the measured one is near zero."}, "notes": ["Spin–orbit coupling is left out, which can move the gradients at and beside Au. In our tests it moved some heavy elements' by next to nothing, and Bi's in Bi₂Se₃ by over half.", "The line was fitted to shifts from −1.47 to +2.45 mm/s, so one outside that range may be further off."], "structure": {"cell": {"a": 15.221, "b": 4.478, "c": 13.697, "beta": 104.9}, "sites": [["Ba", "2a", 0, 0, 0], ["Ba", "2a", 0.0807, 0, 0.5755], ["Ba", "2a", 0.2914, 0, 0.43], ["Ba", "2a", 0.3876, 0, 0.7339], ["Ba", "2a", 0.5394, 0, 0.2792], ["Ba", "2a", 0.6973, 0, 0.8373], ["Ba", "2a", 0.7754, 0, 0.1397], ["Pd", "2a", 0.0427, 0, 0.7882], ["Pd", "2a", 0.1552, 0, 0.2106], ["Pd", "2a", 0.3462, 0, 0.9747], ["Pd", "2a", 0.7361, 0, 0.6014], ["Au", "2a", 0.9197, 0, 0.3619]], "relaxed_in": "r²SCAN", "starting_structure": "a calculated one from the Alexandria database"}, "values": {"sites": {"Au": {"isomer_shift_mm_per_s": null, "quadrupole_splitting_mm_per_s": 0.92, "Vzz_1e21_V_per_m2": 8.37, "asymmetry": 0.45, "Vzz_axis": "along a"}}}, "ground_state": {"method": "r²SCAN", "program": "dft", "energy_above_hull_meV_per_atom": 40, "magnetic_order": "none"}, "notes_on_the_results": {"notes": ["The parameters are for atoms at rest. Velocities are for the γ ray of 77.3 keV. The splitting has the sign of eQVzz, for the ground level's tabulated quadrupole moment Q of +547 mb (Stone, IAEA, INDC(NDS)-0833, 2021).", "At Au the isomer shift comes out as +8.85 mm/s.", "By Löwdin's projections in the DFT code, Au's d orbitals hold 9.71 electrons, and dxy + dx²−y² − (dxz + dyz)/2 − dz² is +0.01, with z along the axis of Vzz. These counts move charge from anions to cations, so they compare only between sites with like neighbours, and to about 0.03 electron. A positive imbalance makes Vzz more positive, but uneven p orbitals, which aren't counted, often outweigh it.", "The isomer shift is against a source in Pt, from the density at the nucleus by a straight line that is fitted to the measured shifts of 12 sites. It misses those by nearly a fifth of their range, so the shift isn't given as a value."]}, "run_times": {"this_property": ["r²SCAN single point with electric field gradients (12 atoms, 540 k-points): 2.9 min on 16 vCPUs (Intel Xeon).", "r²SCAN single point with electric field gradients on a coarser k-mesh as a check (12 atoms, 225 k-points): 2.8 min on 4 vCPUs (Intel Xeon).", "r²SCAN single point (12 atoms, 225 k-points): 56 s on 16 vCPUs (AMD EPYC).", "Together these used 73 vCPU-minutes."]}}